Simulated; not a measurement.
{"formula": "Zn2SeS", "space_group": "P-4m2", "property": "lattice thermal conductivity", "of": {"temperature_K": 300}, "method": {"name": "the phonons' Boltzmann equation with three-phonon, four-phonon and isotope scattering, and wave-like tunnelling between branches, on forces from r²SCAN", "program": "The DFT code, phono3py 4.13 and FourPhonon 1.3, with our own scripts for the force constants", "known_error": "In our test of r²SCAN near 300 K on 44 crystals that are bonded in three dimensions, it lay typically 13% above single crystals' measured values and 50% above polycrystals', and one in ten was off by a factor of 2."}, "notes": ["Se and S are ordered here on sites with like surroundings, over which a real sample may mix them at random. The conductivity is the ordered model's. Scattering by disorder is left out, so the disordered alloy's may be several times lower, above all where it mixes unlike masses.", "The conductivity is a mean over directions, for the perfect lattice as it is at 0 K, whether or not that survives to this temperature.", "The force constants were fitted to the forces in 128 randomly displaced supercells, with Born charges found by perturbation theory with r²SCAN.", "The strongest bonds set the cubic forces' share, which says little of a loosely held atom.", "The carriers' medians are weighted by the heat that each mode carries, and that of the free path needn't be the product of the other two. These medians follow whichever modes still carry the heat, so more scattering can raise them.", "Branches are counted from the lowest at each wavevector.", "The phonons' mesh has 3,757 wavevectors, and a listed mode's share of the heat is that of all its equivalent wavevectors together. The modes nearest Γ also stand for the longer waves that the mesh misses, so their shares, and those of the lowest frequencies, depend on the mesh.", "The grains' walls are taken to scatter every phonon.", "Wavevectors q are in the reciprocal axes of the conventional cell.", "The remaining notes are on the crystal's structure and ground state.", "The gap in r²SCAN is typically 20 to 30% too narrow, by our tests."], "structure": {"cell": {"a": 3.909, "c": 5.527}, "sites": [["Zn", "2g", 0, 0.5, 0.2629], ["Se", "1a", 0, 0, 0], ["S", "1c", 0.5, 0.5, 0.5]], "relaxed_in": "r²SCAN", "starting_structure": "a calculated one from the Materials Project"}, "values": {"conductivity_W_per_m_K": 19, "conductivity_by_axis_W_per_m_K": {"a": 20, "b": 20, "c": 18}, "isotopically_pure_conductivity_W_per_m_K": 20, "conductivity_in_100_nm_grains_W_per_m_K": 7.2, "lattice_thermal_diffusivity_mm2_per_s": 11, "isochoric_heat_capacity_MJ_per_m3_K": 1.82, "heat_carriers": {"median_free_path_nm": 290, "median_speed_km_per_s": 2.6, "median_lifetime_ps": 82, "percent_of_heat_capacity_that_carries_half_the_heat": 0.68}, "frequency_below_which_heat_is_carried_cm-1": {"50%": 42, "90%": 87}, "percent_of_heat_by_frequency_cm-1": {"0 to 20": 12, "20 to 40": 34, "40 to 60": 28, "60 to 80": 14, "80 to 100": 6, "100 to 120": 2, "over 120": 4}, "percent_of_heat_by_branch": {"1": 33, "2": 26, "3": 30, "4": 4, "5": 6, "6": 1, "7 to 12": 0}, "modes_that_carry_the_most_heat": [{"branch": 3, "at": "q = (1/17, 0, 0)", "equivalent_wavevectors": 4, "frequency_cm-1": 25, "speed_km_per_s": 4.9, "lifetime_ps": 410, "percent_of_heat": 5.2}, {"branch": 3, "at": "q = (1/17, 1/17, 0)", "equivalent_wavevectors": 4, "frequency_cm-1": 32, "speed_km_per_s": 4.5, "lifetime_ps": 310, "percent_of_heat": 2.7}, {"branch": 3, "at": "q = (1/17, 1/17, 1/13)", "equivalent_wavevectors": 8, "frequency_cm-1": 41, "speed_km_per_s": 4.7, "lifetime_ps": 150, "percent_of_heat": 2.6}, {"branch": 3, "at": "q = (0, 0, 1/13)", "equivalent_wavevectors": 2, "frequency_cm-1": 21, "speed_km_per_s": 4.5, "lifetime_ps": 520, "percent_of_heat": 2.5}, {"branch": 3, "at": "q = (1/17, 0, 1/13)", "equivalent_wavevectors": 8, "frequency_cm-1": 36, "speed_km_per_s": 5.2, "lifetime_ps": 99, "percent_of_heat": 2.3}, {"branch": 2, "at": "q = (1/17, 0, 1/13)", "equivalent_wavevectors": 8, "frequency_cm-1": 17, "speed_km_per_s": 2.6, "lifetime_ps": 370, "percent_of_heat": 2.2}, {"branch": 1, "at": "q = (1/17, 0, 0)", "equivalent_wavevectors": 4, "frequency_cm-1": 10, "speed_km_per_s": 2.0, "lifetime_ps": 1000, "percent_of_heat": 2.2}, {"branch": 1, "at": "q = (2/17, 1/17, 1/13)", "equivalent_wavevectors": 16, "frequency_cm-1": 30, "speed_km_per_s": 2.7, "lifetime_ps": 200, "percent_of_heat": 1.9}], "heat_capacity_weighted_anharmonic_linewidth_percent_of_frequency": 1.4, "cubic_forces_at_classical_thermal_displacements_percent_of_harmonic": 21, "four_phonon_percent_of_heat_carrying_phonons_scattering": 14, "tunnelling_percent_of_conductivity": 0}, "ground_state": {"method": "r²SCAN", "program": "dft", "energy_above_hull_meV_per_atom": 10, "magnetic_order": "none"}, "notes_on_the_results": {"notes": ["The conductivity would be 16% higher without four-phonon scattering, and 1% lower in the relaxation-time approximation.", "Our own correction for the longest sound waves, which phono3py's mesh samples poorly, gives 11% of the conductivity.", "A separate calculation of its harmonic spectrum, by frozen waves, found no imaginary mode at its own wavevectors."]}, "run_times": {"this_property": ["Drawing of randomly displaced supercells: 1 s on 4 vCPUs (AMD EPYC).", "r²SCAN single point, 120 runs: from 10 s (16 atoms, 18 k-points) to 44 s (32 atoms, 12 k-points) on 4 vCPUs, summing to 43 min.", "r²SCAN single point, 12 runs: from 10 s to 15 s (both of those: 32 atoms, 3×3×3 k-mesh) on 16 vCPUs, summing to 2.5 min.", "r²SCAN DFPT permittivity and Born charges with their ground state (4 atoms, 245 k-points, 245-point k-mesh for the density and further k-points of its own for the field's response): 27 s on 4 vCPUs (AMD EPYC).", "phono3py and FourPhonon, phonon Boltzmann transport with three-phonon scattering and randomly sampled four-phonon processes, after a fit of force constants to given forces (4 atoms, 3,757 three-phonon q-points): 3.2 min on 16 vCPUs (AMD EPYC).", "Together these used 4.4 vCPU-hours."]}}